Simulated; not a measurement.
{"formula": "TiO2", "space_group": "Pnma", "property": "lattice thermal conductivity", "of": {"temperature_K": 300}, "method": {"name": "the phonons' Boltzmann equation with three-phonon, four-phonon and isotope scattering, and wave-like tunnelling between branches, on forces from r²SCAN", "program": "The DFT code, phono3py 4.13 and FourPhonon 1.3, with our own scripts for the force constants", "known_error": "In our test of r²SCAN near 300 K on 7 crystals with such strongly damped phonons, it was typically a factor of 1.4 from the measured value, and mostly too low."}, "notes": ["The conductivity is a mean over directions, for the perfect lattice as it is at 0 K, whether or not that survives to this temperature.", "The force constants were fitted to the forces in 118 randomly displaced supercells, with Born charges found by perturbation theory with r²SCAN.", "The strongest bonds set the cubic forces' share, which says little of a loosely held atom.", "The carriers' medians are weighted by the heat that each mode carries, and that of the free path needn't be the product of the other two. These medians follow whichever modes still carry the heat, so more scattering can raise them.", "The carriers' speed along a direction is only its part that way, and the figures that name no direction are of the mean.", "Branches are counted from the lowest at each wavevector.", "The phonons' mesh has 765 wavevectors, and a listed mode's share of the heat is that of all its equivalent wavevectors together. The modes nearest Γ also stand for the longer waves that the mesh misses, so their shares, and those of the lowest frequencies, depend on the mesh.", "Tunnelling between branches is in the conductivity, and is left out of the shares of the heat and of the medians.", "The grains' walls are taken to scatter every phonon. The values by axis within one grain have the bulk crystal's tunnelling.", "An element's sites are numbered in the order in which the structure lists them.", "Wavevectors q are in the reciprocal axes of the conventional cell.", "The remaining notes are on the crystal's structure and ground state.", "A real form can lie above another if it is made at high pressure or temperature. DFT can also misrank two forms, as r²SCAN puts rutile above anatase, and hcp Co above bcc.", "The gap in r²SCAN is typically 20 to 30% too narrow, by our tests."], "caution": "Some of these results are doubtful; see the notes after them.", "values": {"conductivity_W_per_m_K": 6.8, "conductivity_by_axis_W_per_m_K": {"a": 4.3, "b": 11, "c": 5.2}, "isotopically_pure_conductivity_W_per_m_K": 6.8, "conductivity_in_100_nm_grains_W_per_m_K": 4.9, "conductivity_by_axis_within_one_100_nm_grain_W_per_m_K": {"a": 3.2, "b": 8.3, "c": 3.0}, "frequency_below_which_heat_is_carried_in_100_nm_grains_cm-1": {"50%": 107, "90%": 306}, "percent_of_heat_by_the_lowest_three_branches_in_100_nm_grains": 49, "lattice_thermal_diffusivity_mm2_per_s": 2.5, "isochoric_heat_capacity_MJ_per_m3_K": 2.68, "heat_carriers": {"median_free_path_nm": 24, "median_speed_km_per_s": 3.7, "median_lifetime_ps": 5.9, "percent_of_heat_capacity_that_carries_half_the_heat": 1.0}, "heat_carriers_along_the_best_direction": {"median_speed_km_per_s": 3.5, "median_lifetime_ps": 2.9, "percent_of_heat_capacity_that_carries_half_the_heat": 1.1}, "heat_carriers_along_the_worst_direction": {"median_speed_km_per_s": 2.3, "median_lifetime_ps": 5.2, "percent_of_heat_capacity_that_carries_half_the_heat": 0.51}, "frequency_below_which_heat_is_carried_cm-1": {"50%": 77, "90%": 266}, "percent_of_heat_by_frequency_cm-1": {"0 to 50": 32, "50 to 100": 30, "100 to 150": 12, "150 to 200": 8, "200 to 250": 6, "250 to 300": 5, "300 to 350": 3, "over 350": 5}, "percent_of_heat_by_branch": {"1": 31, "2": 18, "3": 14, "4": 6, "5": 8, "6": 3, "7 to 36": 20}, "modes_that_carry_the_most_heat": [{"branch": 3, "at": "q = (0, 0, 1/9)", "equivalent_wavevectors": 2, "frequency_cm-1": 40, "speed_km_per_s": 5.2, "lifetime_ps": 62, "percent_of_heat": 4.4}, {"branch": 1, "at": "q = (0, 1/17, 0)", "equivalent_wavevectors": 2, "frequency_cm-1": 24, "speed_km_per_s": 3.9, "lifetime_ps": 95, "percent_of_heat": 3.2}, {"branch": 1, "at": "q = (0, 1/17, 1/9)", "equivalent_wavevectors": 4, "frequency_cm-1": 41, "speed_km_per_s": 4.1, "lifetime_ps": 40, "percent_of_heat": 2.8}, {"branch": 1, "at": "q = (1/5, 1/17, 1/9)", "equivalent_wavevectors": 8, "frequency_cm-1": 40, "speed_km_per_s": 3.5, "lifetime_ps": 29, "percent_of_heat": 2.6}, {"branch": 1, "at": "q = (1/5, 0, 1/9)", "equivalent_wavevectors": 4, "frequency_cm-1": 30, "speed_km_per_s": 2.9, "lifetime_ps": 68, "percent_of_heat": 2.5}, {"branch": 1, "at": "q = (0, 0, 1/9)", "equivalent_wavevectors": 2, "frequency_cm-1": 25, "speed_km_per_s": 3.3, "lifetime_ps": 81, "percent_of_heat": 2.4}, {"branch": 1, "at": "q = (1/5, 1/17, 0)", "equivalent_wavevectors": 4, "frequency_cm-1": 32, "speed_km_per_s": 3.5, "lifetime_ps": 43, "percent_of_heat": 2.1}, {"branch": 2, "at": "q = (0, 1/17, 0)", "equivalent_wavevectors": 2, "frequency_cm-1": 35, "speed_km_per_s": 5.0, "lifetime_ps": 38, "percent_of_heat": 2.1}], "heat_capacity_weighted_anharmonic_linewidth_percent_of_frequency": 4.5, "cubic_forces_at_classical_thermal_displacements_percent_of_harmonic": 14, "four_phonon_percent_of_heat_carrying_phonons_scattering": 11, "tunnelling_percent_of_conductivity": 9}, "measured": ["Measured on TiO2 (rutile, P42/mnm): thermal conductivity 6.69 W/(m K).", "Measured on TiO2 (phase not stated): thermal conductivity 0.088 W/(cm K), or 8.8 W/(m K) (in the basal plane, 293 K).", "Measured on TiO2 (rutile, P42/mnm): thermal conductivity 9.69 W/(m K) (single crystal, along c, 311 K, high vacuum apparatus).", "Measured on TiO2 (phase not stated): thermal conductivity 3.4 W/(m K) (ceramic, commercial substrate).", "Measured on TiO2 (tetragonal): thermal conductivity 8.4 W/(m K) (single crystal, in the basal plane, 298 K).", "Measured on TiO2 (phase not stated): thermal conductivity 13 W/(m K) (along c, 273 K).", "Measured on TiO2 (phase not stated): thermal conductivity 8.8 W/(m K)."], "structure": {"cell": {"a": 9.402, "b": 2.959, "c": 4.887}, "sites": [["Ti", "4c", 0.1365, 0.25, 0.0867], ["O", "4c", 0.2648, 0.25, 0.3785], ["O", "4c", 0.4736, 0.25, 0.7075]], "relaxed_in": "r²SCAN", "starting_structure": "a measured one from the Crystallography Open Database"}, "ground_state": {"method": "r²SCAN", "program": "dft", "energy_above_hull_meV_per_atom": 57, "magnetic_order": "none"}, "notes_on_the_results": {"notes": ["The conductivity would be 12% higher without four-phonon scattering, and 2% lower in the relaxation-time approximation.", "Our own correction for the longest sound waves, which phono3py's mesh samples poorly, gives 13% of the conductivity.", "Tunnelling isn't calculated again for the mean values without four-phonon scattering, with one isotope of each element and in grains, but is held at 0.61 W/(m K).", "By the fitted force constants, the lowest optical mode at Γ is 59 cm⁻¹, moving the atoms mostly along c, with 66% of its kinetic energy on Ti and 34% on O (30% on O1); and the lowest mode of the waves that double the cell, at q = (1/2, 0, 0), is 42 cm⁻¹, moving the atoms mostly along c, with 59% of its kinetic energy on Ti and 41% on O (28% on O1 and 13% on O2).", "At 300 K its phonons are strongly damped. Heat then also shifts their frequencies, which is left out, and can change the value by a third or more.", "A separate calculation of its harmonic spectrum, by frozen waves, found no imaginary mode at its own wavevectors.", "The remaining notes are on the crystal's structure and ground state.", "The crystal lies 57 meV per atom above another structure of this formula, a measured one (COD 7206075) in space group I4_1/amd."]}, "run_times": {"this_property": ["Drawing of randomly displaced supercells: 2 s on 4 vCPUs (AMD EPYC).", "r²SCAN single point, 52 runs: from 7 s (48 atoms, 12 k-points) to 17 s (60 atoms, 10 k-points) on 16 vCPUs (AMD EPYC), summing to 10 min.", "r²SCAN single point, 70 runs: from 13 s (36 atoms, 12 k-points) to 31 s (48 atoms, 10 k-points) on 4 vCPUs (AMD EPYC), summing to 26 min.", "r²SCAN DFPT permittivity and Born charges with their ground state (12 atoms, 64 k-points, further k-points of its own for the field's response): 11 s on 16 vCPUs (AMD EPYC).", "phono3py and FourPhonon, phonon Boltzmann transport with three-phonon scattering and randomly sampled four-phonon processes, after a fit of force constants to given forces (12 atoms, 765 three-phonon q-points): 3.8 min on 16 vCPUs (AMD EPYC).", "Together these used 5.4 vCPU-hours."]}}